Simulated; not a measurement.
{"formula": "LaYNi", "space_group": "P2_1/m", "property": "Bader charges", "method": {"name": "r²SCAN, with Bader's analysis of the density", "program": "our DFT code", "known_error": "In our tests on over 100 crystals, our DFT code's and VASP's mean charges of an element differed by 0.01 e in the median, and by about 0.3 e at most, in perchlorates, where our DFT code's match a calculation with all the electrons."}, "notes": ["A Bader charge is not an oxidation state: in a salt it's usually smaller, and in an alloy it also counts how the atoms share the space.", "Our own script averages the atoms' charges, and gives any maximum of the density on a bond between two like atoms of a non-metal or metalloid to those atoms.", "Electrons between the atoms, as in an electride, count as an atom's unless the density has a maximum there."], "values": {"mean_charges_e": {"La": 0.57, "Y": 1.18, "Ni": -1.75}, "mean_basin_volumes_Å3": {"La": 31.8, "Y": 23.5, "Ni": 25.4}}, "structure": {"cell": {"a": 5.534, "b": 4.441, "c": 6.934, "beta": 108.66}, "sites": [["La", "2e", 0.0086, 0.25, 0.3082], ["Y", "2e", 0.5689, 0.25, 0.8179], ["Ni", "2e", 0.1349, 0.25, 0.9563]], "relaxed_in": "r²SCAN", "starting_structure": "a calculated one from the Alexandria database"}, "ground_state": {"method": "r²SCAN", "program": "our DFT code", "energy_above_hull_meV_per_atom": 42, "magnetic_order": "none"}, "run_times": {"this_property": ["Our DFT code, r²SCAN single point with Bader charges (6 atoms, 560 k-points): 24 s on 4 vCPUs (AMD EPYC)."]}}